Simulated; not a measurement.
{"material": "Nb₃Ga on α-Ga₂O₃(11-20)", "family": "contacts to zinc oxide and gallium oxide", "design": {"semiconductor": "alpha-Ga2O3", "face": "(11-20)", "contact": "Nb3Ga"}, "name": "Nb₃Ga on α-Ga₂O₃(11-20)", "semiconductor": "alpha-Ga2O3", "semiconductor_face": "(11-20)", "contact": "Nb3Ga", "contact_structure": "relaxed from COD 1522559", "contact_space_group": "Pm-3n", "spin": "none, so any magnetic order is left out", "terminating_element": null, "segregated_element": null, "method": "Periodic cells of alternating semiconductor and contact, each with two interfaces and its own orientation of the contact, which takes the strain. The learned potential PET-MAD chose each cell's endings and arrangement. Our DFT code then relaxed all but the semiconductor's middle in r²SCAN (PAW, 480 eV). A barrier joins r²SCAN's Fermi level to the bulk's HSE06 band edges through the electrostatic potential in that middle, with spin–orbit coupling in the valence edge. It and the interface energy are means of the cell's two interfaces. The interface energy is against the bulk semiconductor and the strained contact, whose strain energy is the learned potential's, at the chemical potentials given, which are in the middle of any range that is left free, and against the pure element for any added atoms. That with no reservoir has each cell at the potentials that favour it least, of those that the two crystals allow. A relaxation has settled once its forces are under 0.12 eV/Å and the next step promises under 0.03 eV, or once they are under 0.35 eV/Å and two steps have gained under 0.03 eV.", "check_against_measurements": {"summary": "This method failed its comparison with measurements on such contacts. Against published electron barriers of 28 contacts on ZnO and β-Ga₂O₃, it was 0.57 eV off (root mean square), and 0.28 eV too low on average. The difference between two contacts was 0.75 eV off, which is worse than the 0.25 eV of predicting none, as it makes barriers vary with the metal far more than measured ones do. Compounds and interface energies are unchecked. That comparison came before the search was made to favour stoichiometric faces, and a rerun of most of its cases was still worse than predicting none. The calculated gaps of ZnO and β-Ga₂O₃ are only 2.50 and 4.19 eV, against a measured 3.35 (as quoted in Allen's thesis, University of Canterbury, 2008) and 4.88 (as quoted by Mock et al., Physical Review B 96, 245205, 2017), so hole barriers are probably too low. So these values are this method's, and aren't known to be a real contact's.", "properties": {}}, "notes": ["every interface is clean and at 0 K; the search lets the outer 3 to 4 Å of each crystal mix, which for a reactive metal can take up most or all of the contact, as that may be only 11 Å thick", "the search is short and can miss the lowest arrangement, and the barriers have no image lowering or band bending", "the k-mesh is shifted to leave out the zone's centre, so states at a band's very edge aren't sampled; a negative barrier means that the Fermi level lies in the band, and its size is rough", "VASP supplied the band edges' small steps from the k-mesh to the true extrema, and the spin–orbit shift", "in choosing the cells, any more or less O than a stoichiometric face has was priced at whichever end of the semiconductor's range of chemical potentials favours it least"], "caution": "Some of these results are doubtful; see the notes after them.", "electron_barrier_eV": 0.29, "hole_barrier_eV": 4.34, "hse06_band_gap_eV": 4.62, "interface_energy_J_per_m2": -0.37, "interface_energy_with_no_reservoir_J_per_m2": 0.15, "values_are": "means over the cells", "cells_without_a_result": 0, "barrier_standard_error_eV": 0.27, "barrier_standard_error_is": "from the 0.27 eV by which such a contact's cells usually scatter", "chemical_potentials_against_the_elements_eV": {"Ga": -0.47, "O": -3.13, "Nb": -0.16}, "cells": [{"contact_face": "(110)", "contact_strains_percent": [6.3, -3.4], "area_angstrom2": 38.7, "formula": "Ga38Nb20O55", "electron_barrier_eV": 0.29, "hole_barrier_eV": 4.34, "interface_energy_J_per_m2": -0.37, "rough_electron_barriers_at_the_semiconductors_upper_and_lower_faces_from_the_field_in_its_middle_eV": [0.54, 0.03], "k_mesh": [6, 4, 1], "largest_force_eV_per_angstrom": 0.061, "relaxation_settled": true, "thickest_mixed_layer_angstrom": 1.4, "contact_atoms": 26, "contact_atoms_over_3.6_angstrom_from_the_semiconductors": 9, "structure_from_the_learned_potential": {"lattice_angstrom": [[5.325, 0.0, 0.0], [0.659, 7.264, 0.0], [-0.81, -0.668, 33.106]], "species": ["Nb", "Nb", "Ga", "Ga", "O", "Nb", "Nb", "Nb", "Nb", "O", "O", "O", "O", "O", "O", "Ga", "Ga", "Ga", "Ga", "O", "O", "O", "O", "O", "O", "Ga", "Ga", "Ga", "Ga", "O", "O", "O", "O", "O", "O", "Ga", "Ga", "Ga", "Ga", "O", "O", "O", "O", "O", "O", "Ga", "Ga", "Ga", "Ga", "O", "O", "O", "O", "O", "O", "Ga", "Ga", "Ga", "Ga", "O", "O", "O", "O", "O", "O", "Ga", "Ga", "Ga", "Ga", "O", "O", "O", "O", "O", "O", "Ga", "Ga", "Ga", "Ga", "O", "O", "O", "O", "O", "O", "Ga", "Ga", "Ga", "Ga", "O", "O", "O", "O", "O", "O", "Nb", "Nb", "Nb", "Nb", "Ga", "Ga", "Nb", "Nb", "Nb", "Nb", "Nb", "Nb", "Ga", "Ga", "Nb", "Nb", "Nb", "Nb"], "cartesian_positions_angstrom": [[2.236, 6.552, -13.897], [4.274, 1.354, -13.751], [4.889, 5.864, -13.195], [1.549, 1.94, -13.174], [3.551, 3.25, -12.776], [2.218, 4.607, -11.714], [5.15, 3.165, -11.501], [0.201, 0.154, -11.445], [2.896, 0.31, -11.305], [3.771, 4.116, -10.41], [2.302, 6.251, -10.368], [0.188, 1.724, -10.148], [2.807, 1.58, -9.745], [1.018, 4.085, -9.867], [5.106, 6.643, -9.616], [4.592, 4.698, -8.831], [1.428, 2.513, -8.795], [1.665, 6.259, -8.604], [4.289, 1.117, -8.652], [0.869, 0.725, -7.918], [4.781, 2.931, -7.979], [3.162, 5.437, -7.79], [5.823, 5.4, -7.329], [2.143, 2.922, -7.07], [3.537, 0.69, -6.977], [4.342, 6.192, -6.24], [1.974, 4.649, -6.234], [1.658, 1.061, -6.197], [4.051, 2.598, -6.232], [3.879, 4.357, -5.507], [2.428, 6.527, -5.513], [5.501, 1.823, -5.267], [2.834, 1.834, -4.751], [1.199, 4.335, -4.533], [5.113, 6.55, -4.53], [1.357, 2.582, -3.738], [4.298, 1.05, -3.738], [4.627, 4.682, -3.738], [1.687, 6.214, -3.738], [0.873, 0.713, -2.982], [4.781, 2.919, -2.982], [3.157, 5.448, -2.76], [5.819, 5.448, -2.225], [3.536, 0.713, -2.003], [2.119, 2.919, -2.003], [4.349, 6.214, -1.246], [1.965, 4.682, -1.246], [1.635, 1.05, -1.246], [4.019, 2.582, -1.246], [3.865, 4.345, -0.489], [2.449, 6.551, -0.489], [5.49, 1.816, -0.267], [2.827, 1.816, 0.267], [1.203, 4.345, 0.489], [5.111, 6.551, 0.489], [1.357, 2.582, 1.246], [4.298, 1.05, 1.246], [4.627, 4.682, 1.246], [1.687, 6.214, 1.246], [0.873, 0.713, 2.003], [4.781, 2.919, 2.003], [3.157, 5.448, 2.225], [0.494, 5.448, 2.76], [3.536, 0.713, 2.982], [2.119, 2.919, 2.982], [4.349, 6.214, 3.738], [1.965, 4.682, 3.738], [1.635, 1.05, 3.738], [4.019, 2.582, 3.738], [3.864, 4.346, 4.523], [2.452, 6.558, 4.524], [5.485, 1.8, 4.745], [2.813, 1.808, 5.266], [1.219, 4.364, 5.516], [5.103, 6.537, 5.497], [4.276, 1.033, 6.216], [1.678, 6.242, 6.226], [1.338, 2.568, 6.22], [4.63, 4.698, 6.241], [4.773, 2.933, 6.969], [0.854, 0.705, 7.059], [3.152, 5.478, 7.296], [5.785, 5.464, 7.801], [3.534, 0.693, 7.959], [2.107, 2.911, 7.949], [3.976, 2.492, 8.628], [1.993, 4.687, 8.616], [1.539, 1.069, 8.812], [4.364, 6.229, 8.837], [2.58, 6.668, 9.728], [3.805, 4.177, 9.645], [5.458, 1.996, 9.704], [2.78, 1.776, 10.202], [1.237, 4.545, 10.321], [5.171, 6.729, 10.493], [5.273, 3.261, 11.256], [2.624, 3.385, 11.409], [1.407, 6.156, 11.69], [3.223, 0.391, 11.668], [1.05, 1.513, 13.011], [3.96, 5.096, 13.021], [3.781, 2.277, 13.713], [1.236, 4.265, 13.772], [5.459, 6.919, 14.543], [2.794, 6.933, 14.678], [3.928, 4.189, 15.639], [1.111, 2.405, 15.646], [3.65, 1.473, 16.508], [1.33, 5.123, 16.47], [0.876, 0.529, 17.324], [4.04, 6.041, 17.316], [5.23, 3.312, 18.196], [2.517, 3.317, 18.4]]}, "structure_relaxed_in_r2scan": {"lattice_angstrom": [[5.325, 0.0, 0.0], [0.659, 7.264, 0.0], [-0.923, -0.652, 33.065]], "species": ["Nb", "Nb", "Ga", "Ga", "O", "Nb", "Nb", "Nb", "Nb", "O", "O", "O", "O", "O", "O", "Ga", "Ga", "Ga", "Ga", "O", "O", "O", "O", "O", "O", "Ga", "Ga", "Ga", "Ga", "O", "O", "O", "O", "O", "O", "Ga", "Ga", "Ga", "Ga", "O", "O", "O", "O", "O", "O", "Ga", "Ga", "Ga", "Ga", "O", "O", "O", "O", "O", "O", "Ga", "Ga", "Ga", "Ga", "O", "O", "O", "O", "O", "O", "Ga", "Ga", "Ga", "Ga", "O", "O", "O", "O", "O", "O", "Ga", "Ga", "Ga", "Ga", "O", "O", "O", "O", "O", "O", "Ga", "Ga", "Ga", "Ga", "O", "O", "O", "O", "O", "O", "Nb", "Nb", "Nb", "Nb", "Ga", "Ga", "Nb", "Nb", "Nb", "Nb", "Nb", "Nb", "Ga", "Ga", "Nb", "Nb", "Nb", "Nb"], "cartesian_positions_angstrom": [[2.336, 6.564, -13.88], [4.342, 1.342, -13.752], [5.023, 5.839, -13.098], [1.596, 1.942, -13.142], [3.458, 3.196, -12.714], [2.212, 4.612, -11.677], [5.132, 3.19, -11.535], [0.311, 0.211, -11.419], [2.964, 0.284, -11.282], [3.719, 4.058, -10.369], [2.33, 6.232, -10.351], [0.145, 1.754, -10.101], [2.789, 1.532, -9.688], [0.999, 4.091, -9.85], [5.138, 6.627, -9.549], [4.585, 4.694, -8.846], [1.42, 2.505, -8.799], [1.641, 6.248, -8.608], [4.292, 1.123, -8.632], [0.861, 0.708, -7.885], [4.768, 2.941, -7.94], [3.152, 5.433, -7.764], [5.821, 5.401, -7.277], [2.13, 2.914, -7.035], [3.54, 0.698, -6.933], [4.344, 6.186, -6.243], [1.966, 4.652, -6.239], [1.659, 1.06, -6.201], [4.049, 2.602, -6.224], [3.868, 4.355, -5.477], [2.436, 6.534, -5.48], [5.5, 1.823, -5.235], [2.833, 1.837, -4.716], [1.2, 4.34, -4.507], [5.111, 6.545, -4.505], [1.357, 2.582, -3.738], [4.298, 1.05, -3.738], [4.627, 4.682, -3.738], [1.687, 6.214, -3.738], [0.873, 0.713, -2.982], [4.781, 2.919, -2.982], [3.157, 5.448, -2.76], [5.819, 5.448, -2.225], [3.536, 0.713, -2.003], [2.119, 2.919, -2.003], [4.349, 6.214, -1.246], [1.965, 4.682, -1.246], [1.635, 1.05, -1.246], [4.019, 2.582, -1.246], [3.865, 4.345, -0.489], [2.449, 6.551, -0.489], [5.49, 1.816, -0.267], [2.827, 1.816, 0.267], [1.203, 4.345, 0.489], [5.111, 6.551, 0.489], [1.357, 2.582, 1.246], [4.298, 1.05, 1.246], [4.627, 4.682, 1.246], [1.687, 6.214, 1.246], [0.873, 0.713, 2.003], [4.781, 2.919, 2.003], [3.157, 5.448, 2.225], [0.494, 5.448, 2.76], [3.536, 0.713, 2.982], [2.119, 2.919, 2.982], [4.349, 6.214, 3.738], [1.965, 4.682, 3.738], [1.635, 1.05, 3.738], [4.019, 2.582, 3.738], [3.868, 4.35, 4.496], [2.452, 6.553, 4.499], [5.487, 1.797, 4.709], [2.816, 1.81, 5.234], [1.216, 4.358, 5.481], [5.115, 6.54, 5.468], [4.282, 1.032, 6.209], [1.69, 6.237, 6.236], [1.345, 2.572, 6.227], [4.637, 4.702, 6.24], [4.779, 2.928, 6.927], [0.869, 0.713, 7.024], [3.162, 5.478, 7.254], [5.811, 5.466, 7.768], [3.544, 0.693, 7.921], [2.124, 2.93, 7.92], [3.99, 2.493, 8.615], [2.02, 4.699, 8.636], [1.563, 1.078, 8.813], [4.375, 6.225, 8.825], [2.605, 6.676, 9.72], [3.804, 4.209, 9.573], [5.502, 2.05, 9.654], [2.855, 1.775, 10.153], [1.217, 4.576, 10.33], [5.232, 6.811, 10.396], [5.238, 3.282, 11.247], [2.556, 3.336, 11.384], [1.368, 6.184, 11.671], [3.26, 0.352, 11.667], [1.047, 1.539, 12.988], [3.86, 5.1, 12.988], [3.719, 2.307, 13.73], [1.178, 4.303, 13.802], [5.42, 6.961, 14.46], [2.763, 6.951, 14.7], [3.873, 4.213, 15.633], [1.012, 2.423, 15.625], [3.596, 1.498, 16.509], [1.268, 5.148, 16.474], [0.884, 0.571, 17.32], [3.984, 6.043, 17.349], [5.141, 3.321, 18.197], [2.455, 3.344, 18.43]]}}], "notes_on_the_results": {"notes": ["in cell 1 one or more of the contact's atoms have at least four O neighbours, as in their oxide, which the mixed layer's thickness can miss; the barrier is that of this reacted interface", "at electron barriers under 0.27 eV the Fermi level is inside r²SCAN's own conduction band, whose electrons may hold the barrier up", "a negative interface energy may mean that the two crystals gain by reacting, or may come from where a free chemical potential was put in its range. The barrier is that of the arrangements found, and another search could give a different one", "the search could add or remove atoms at the chemical potentials given, as if from a reservoir, and the interface energy includes what that gained; had the two crystals been their only source, with pure elements left over, the same cells would give 0.15 J/m², or less if those elements reacted in turn"]}, "run_times": ["structure search with the learned potential PET-MAD (113 atoms): 661 s on 16 vCPUs (AMD EPYC).", "r²SCAN relaxation in our DFT code (113 atoms): 173 s on 16 vCPUs (Intel Xeon).", "r²SCAN single point in our DFT code (113 atoms): 581 s on 16 vCPUs (Intel Xeon)."]}